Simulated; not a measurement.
{"formula": "Zr4AgZn5", "space_group": "P4/mmm", "property": "plasma frequency and Fermi velocity", "method": {"name": "r²SCAN", "program": "The DFT code and BoltzTraP2 26.3.1", "known_error": "In our tests on 28 metals, its plasma frequencies missed the measured ones by 13% in the median and were mostly too high, most of all in the magnets Fe and FeSn, at 1.7 and 2.6 times the measured."}, "notes": ["BoltzTraP2 interpolated the bands from 768 irreducible k-points. The sums over the Fermi surface are at 300 K, without spin–orbit coupling. The plasma frequency is Drude's, unscreened. All electrons are taken to have one mean free path λ, which isn't calculated. Correlations that make electrons heavier are left out."], "structure": {"cell": {"a": 3.261, "c": 16.723}, "sites": [["Zr", "2g", 0, 0, 0.1923], ["Zr", "2g", 0, 0, 0.3986], ["Ag", "1a", 0, 0, 0], ["Zn", "1d", 0.5, 0.5, 0.5], ["Zn", "2h", 0.5, 0.5, 0.088], ["Zn", "2h", 0.5, 0.5, 0.297]], "relaxed_in": "r²SCAN", "starting_structure": "a calculated one from the Alexandria database"}, "values": {"plasma_frequency_eV": 2.53, "rms_fermi_velocity_1e5_m_per_s": 3.47, "resistivity_times_mean_free_path_1e-16_ohm_m2": 27.7, "lowest_plasma_frequency_eV": 1.51, "highest_plasma_frequency_eV": 2.91, "resistivity_times_mean_free_path_along_best_axis_1e-16_ohm_m2": 21.2, "resistivity_times_mean_free_path_along_worst_axis_1e-16_ohm_m2": 72.0}, "ground_state": {"method": "r²SCAN", "program": "dft", "energy_above_hull_meV_per_atom": 64, "magnetic_order": "none"}, "notes_on_the_results": {"notes": ["The plasma frequency is 2.91 eV in the ab plane and 1.51 along c, with a root mean square of 2.53. On their own k-mesh, these sums have 0.36 states per eV and atom at the Fermi level.", "The resistivity times λ is 21.2 × 10⁻¹⁶ Ω m² in the ab plane and 72.0 along c, with a harmonic mean of 27.7."]}, "run_times": {"this_property": ["r²SCAN single point with band energies (10 atoms, 288 k-points, bands at 56 k-points): 20 s on 4 vCPUs (AMD EPYC).", "r²SCAN single point with band energies, 6 runs (10 atoms, 288 k-points): from 11 s (bands at 128 k-points) to 22 s (bands at 768 k-points) on 16 vCPUs (AMD EPYC), summing to 94 s.", "BoltzTraP2, band interpolation and Boltzmann transport, 4 runs (10 atoms): from 3 s (6 bands, 56 irreducible k-points) to 6 s (7 bands, 768 irreducible k-points) on 4 vCPUs (AMD EPYC), summing to 16 s.", "Together these used 27 vCPU-minutes."]}}